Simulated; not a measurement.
{"formula": "NiCo(TeO3)2", "space_group": "C2", "property": "band gap and magnetic moments under pressure", "method": {"name": "r²SCAN+U (U = 2.4 eV on Ni and 2.3 eV on Co), from cells of slightly less and more volume with the shape and atoms relaxed, at 0 K", "program": "dft", "known_error": "In our tests of r²SCAN on nine mostly stiff crystals without moments, the gap's dE/d ln V was on average 1.0 eV from the measured one and its dE/dP 7 meV per GPa, though a soft crystal's error per GPa can be many times that, and those tests say nothing of a magnet's slopes."}, "notes": ["The slopes leave out spin–orbit coupling, which can change them.", "The remaining notes are on the crystal's structure and ground state.", "In our tests on oxides, the gap in r²SCAN with a U missed measured ones by 0.5 eV on average, and was about as often too wide as too narrow.", "r²SCAN+U can choose the wrong magnetic order, or give one to a crystal that really has none."], "caution": "Some of these results are doubtful; see the notes after them.", "values": {"gap_slope_with_pressure_meV_per_GPa": -4.5, "gap_slope_with_log_volume_eV": 0.18, "least_direct_gap_slope_with_log_volume_eV": null, "log_moment_slope_with_log_volume": 0.07, "hydrostatic_bulk_modulus_GPa": 39.0}, "structure": {"cell": {"a": 9.413, "b": 6.586, "c": 5.826, "beta": 127.56}, "sites": [["Ni", "2a", 0, 0, 0], ["Co", "2b", 0, 0.5864, 0.5], ["Te", "4c", 0.2329, 0.1677, 0.7704], ["O", "4c", 0.0406, 0.2022, 0.7845], ["O", "4c", 0.071, 0.7484, 0.839], ["O", "4c", 0.2325, 0.443, 0.6734]], "relaxed_in": "r²SCAN+U (U = 2.4 eV on Ni and 2.3 eV on Co)", "starting_structure": "a calculated one from the Alexandria database"}, "ground_state": {"method": "r²SCAN+U", "program": "dft", "energy_above_hull_meV_per_atom": 46, "band_gap_eV": 2.85, "band_gap_with_spin_orbit_eV": 2.84, "magnetic_order": "ferrimagnetic"}, "notes_on_the_results": {"notes": ["With 2% less and more volume (steps of 0.02 in ln V), and the shape and atoms relaxed, in the same magnetic order, the pressure changes by +0.73 and −0.82 GPa, which is a bulk modulus of 39.0 GPa. Each 1% of volume changes a by −0.08%, b by 1.07% and c by 0.08%, and the angles too.", "The r²SCAN+U gap changes by −3 meV when squeezed and by +4 meV when stretched, so dE/d ln V is 0.18 eV and dE/dP is −4.5 meV per GPa.", "The least direct gap changes by +2 meV when squeezed and by +12 meV when stretched. Those make no single slope. The squeezed side alone gives a dE/d ln V of −0.12 eV and the stretched side 0.62, and neither counts as a result.", "The integral of the spin density's size, which is 0.48 μB per atom, changes by −0.15% when squeezed and by +0.13% when stretched, so d ln m/d ln V is 0.07. The net moment doesn't change.", "A slope of under 1 eV in the volume is within the method's error, so even its sign is unsure."]}, "run_times": {"this_property": ["r²SCAN+U relaxation in a fixed cell, 9 runs (10 atoms, 294 k-points, spin-polarised): from 33 s (3 steps) to 64 s (7 steps) on 16 vCPUs (AMD EPYC), summing to 7.2 min.", "r²SCAN+U single point with band energies, 3 runs (10 atoms, 294 k-points, bands at 75 k-points, spin-polarised): 18 to 27 s each on 16 vCPUs (AMD EPYC), summing to 68 s.", "Together these used 2.2 vCPU-hours."]}}